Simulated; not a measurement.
{"formula": "BaSn2Te3", "space_group": "C2/c", "property": "spin–orbit splittings at the band edges", "method": {"name": "r²SCAN with spin–orbit coupling", "program": "dft", "known_error": "In our tests on 11 semiconductors with no atom heavier than tellurium, r²SCAN's split-off energies were typically 5% under the measured ones (in Carrier and Wei, arXiv:cond-mat/0403409), while its gaps are usually too narrow, and its spin splittings have had only one test against measurement (Sakano et al., arXiv:1205.3005)."}, "notes": ["The bands, and so the gap, were made self-consistent with spin–orbit coupling, with no atom moved.", "The crystal has an inversion, which with time reversal keeps every level twofold, so no band's spins are split.", "Coordinates of k are in the reciprocal axes of the conventional cell.", "The remaining notes are on the crystal's structure and ground state.", "Without spin–orbit coupling, a narrow gap in r²SCAN+rVV10 of a compound of Sb, Te, Hg or Tl can be too wide as well as too narrow.", "With spin–orbit coupling a gap in r²SCAN+rVV10 is usually too narrow, so it needn't be nearer the real one than the gap without."], "values": {"r²SCAN_gap_without_the_coupling_eV": 1.04, "r²SCAN_gap_with_the_coupling_eV": 0.93, "valence_top_at": "near k = (0.01, 0.58, 0)", "conduction_bottom_at": "near k = (0, 0.56, 0.01)", "valence_spin_splitting_meV": 0, "valence_spin_splitting_coefficient_α_eV_Å": 0, "conduction_spin_splitting_meV": 0, "conduction_spin_splitting_coefficient_α_eV_Å": 0}, "structure": {"cell": {"a": 14.81, "b": 6.715, "c": 9.277, "beta": 108.31}, "sites": [["Ba", "4e", 0, 0.0005, 0.25], ["Sn", "8f", 0.1631, 0.4735, 0.5821], ["Te", "4e", 0, 0.5001, 0.25], ["Te", "8f", 0.1809, 0.0252, 0.592]], "relaxed_in": "r²SCAN+rVV10", "starting_structure": "a calculated one from the Alexandria database"}, "ground_state": {"method": "r²SCAN+rVV10", "program": "dft", "energy_above_hull_meV_per_atom": 62, "magnetic_order": "none"}, "notes_on_the_results": {"notes": ["Without the coupling, neither edge is a threefold level that lies clear of the other bands, so no split-off energy is given."]}, "run_times": {"this_property": ["r²SCAN single point (12 atoms, 30 k-points): 15 s on 4 vCPUs (Intel Xeon).", "r²SCAN single point (12 atoms, 108 k-points): 12 s on 16 vCPUs (Intel Xeon).", "r²SCAN single point with band energies, 4 runs (12 atoms, 30 k-points): from 13 s (bands at 47 k-points) to 15 s (bands at 60 k-points) on 16 vCPUs (Intel Xeon), summing to 56 s.", "r²SCAN+SOC single point with band energies (12 atoms, 30 k-points, with a search for the band edges over many further k-points): 46 s on 16 vCPUs (Intel Xeon).", "Together these used 31 vCPU-minutes."]}}